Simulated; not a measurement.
{"formula": "Cs4CeAc3S8", "space_group": "R-3m", "property": "magnetic ground state among collinear orders", "method": {"name": "r²SCAN+rVV10", "program": "dft", "known_error": "On compounds of Ce, Yb and the actinides in our tests, it told rightly whether a magnet has a net moment or is an antiferromagnet in 29 of 41, and gave moments to 30 of 43 that have no magnetic order."}, "notes": ["The moments are spins alone, and a site's is that within a sphere whose radius is about 0.4 of its atom's shortest bond.", "The values with spin–orbit coupling rest on a further run, with no atom moved and the spins started along c. All the others leave it out. A small change in Ce's spin doesn't show that the coupling matters little.", "r²SCAN leaves the 4f electron of trivalent Ce at the Fermi level, which can make an insulator a metal. A partly filled 4f shell has several states in r²SCAN, and a calculation can end in one that is up to 0.1 eV per atom above the lowest.", "The moment on Ce is the spin alone, without the orbital moment, which opposes the spin and is usually larger."], "caution": "Some of these results are doubtful; see the notes after them.", "structure": {"cell": {"a": 8.811, "c": 24.151}, "sites": [["Cs", "3a", 0, 0, 0], ["Cs", "9e", 0.5, 0, 0], ["Ce", "3b", 0, 0, 0.5], ["Ac", "9d", 0.5, 0, 0.5], ["S", "6c", 0, 0, 0.2321], ["S", "18h", 0.1621, 0.8379, 0.5639]], "relaxed_in": "r²SCAN+rVV10", "starting_structure": "a calculated one from the Alexandria database"}, "values": {"magnetic_order": "ferromagnetic", "kind_of_order_is_decided_in_this_method": false, "net_moment_μB_per_formula_unit": 1.0, "magnetisation_T": 0.022, "site_moments_μB": {"Ce": 1.0}, "with_spin_orbit": {"sizes_of_spin_moments_μB": {"Ce": 0.99}, "net_spin_moment_μB_per_formula_unit": 0.99}, "without_it_on_the_same_k_points": {"sizes_of_spin_moments_μB": {"Ce": 1.0}, "net_spin_moment_μB_per_formula_unit": 1.0}, "list_of_orders": [{"order": "spins opposed in 2/3 of the Ce–Ce pairs at 8.81 Å and 1/3 at 9.52 Å", "energy_meV_per_magnetic_atom": -0.1}, {"order": "spins opposed in none of the Ce–Ce pairs at 8.81 Å and all at 9.52 Å", "energy_meV_per_magnetic_atom": 0.0}, {"order": "spins opposed in 2/3 of the Ce–Ce pairs at 8.81 Å and 2/3 at 9.52 Å", "energy_meV_per_magnetic_atom": 0.0}, {"order": "parallel spins", "energy_meV_per_magnetic_atom": 0}]}, "ground_state": {"method": "r²SCAN+rVV10", "program": "dft", "energy_above_hull_meV_per_atom": 6}, "notes_on_the_results": {"notes": ["By their coarse meshes of k-points, the list's energies can be several meV off.", "The magnetic order is undecided, since the lowest states are too close to rank with confidence. One of them has opposed spins and no net moment, and the values are for another. The spins lie 8.8 Å or more apart and hardly couple, so they would be paramagnetic at all but the lowest temperatures.", "This is the lowest state found from five collinear starts. The list's distances and energies, per Ce, are from rougher runs with fewer k-points, on the structure relaxed from parallel spins. With the full k-points, and relaxed only where that promised a gain, the best other state lies within 0.1 meV per Ce of it. The list leaves out the state without moments, which lies at +696.", "Beside the open 4f shell of trivalent Ce, the gap in r²SCAN+rVV10 usually opens at the 4f levels, and one of this size was typically a third of HSE06's in our tests."]}}